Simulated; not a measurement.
{"formula": "RbIBr4", "space_group": "C2/c", "property": "electric field gradients and quadrupole couplings", "method": {"name": "r²SCAN+rVV10", "program": "dft", "known_error": "In our tests on 74 crystals, 83 quadrupole couplings of various elements lay typically 10% from the measured ones, and within 25% four times in five, though small ones can be far off."}, "notes": ["The gradients are for atoms at rest. Vzz is the tensor's principal value of largest size. A coupling is the size of eQVzz/h, for the isotope's tabulated quadrupole moment Q (Stone, IAEA, INDC(NDS)-0833, 2021). A site's number counts its element's sites in the structure's order.", "Spin–orbit coupling is left out, which can move the gradients at and beside I. In our tests it moved some heavy elements' by next to nothing, and Bi's in Bi₂Se₃ by over half.", "The remaining notes are on the crystal's structure and ground state.", "The gap of a halide in r²SCAN+rVV10 is typically 25 to 35% too narrow, by our tests."], "structure": {"cell": {"a": 12.978, "b": 5.97, "c": 11.077, "beta": 97.97}, "sites": [["Rb", "4e", 0, 0.2483, 0.25], ["I", "4c", 0.25, 0.25, 0], ["Br", "8f", 0.0448, 0.2458, 0.9217], ["Br", "8f", 0.2276, 0.0943, 0.6529]], "relaxed_in": "r²SCAN+rVV10", "starting_structure": "a calculated one from the Alexandria database"}, "values": {"sites": {"Rb": {"Vzz_1e21_V_per_m2": 2.01, "asymmetry": 0.78, "isotope": "87Rb", "quadrupole_coupling_size_MHz": 6.49, "highest_NQR_line_MHz": 3.56}, "I": {"Vzz_1e21_V_per_m2": -156, "asymmetry": 0.01, "isotope": "127I", "quadrupole_coupling_size_MHz": 2595, "highest_NQR_line_MHz": 778}, "Br1": {"Vzz_1e21_V_per_m2": 50.7, "asymmetry": 0.04, "Vzz_axis": "towards a neighbouring I", "isotope": "79Br", "quadrupole_coupling_size_MHz": 378, "highest_NQR_line_MHz": 189}, "Br2": {"Vzz_1e21_V_per_m2": 50.7, "asymmetry": 0.13, "Vzz_axis": "towards a neighbouring I", "isotope": "79Br", "quadrupole_coupling_size_MHz": 379, "highest_NQR_line_MHz": 190}}}, "ground_state": {"method": "r²SCAN+rVV10", "program": "dft", "energy_above_hull_meV_per_atom": 0, "magnetic_order": "none"}, "notes_on_the_results": {"notes": ["By Löwdin's projections, Br1's p orbital along the axis of Vzz holds 1.48 electrons, and the two across it 1.95 each on average; Br2's p orbital along the axis of Vzz holds 1.48 electrons, and the two across it 1.95 each on average. These counts move charge from anions to cations, so they compare only between sites with like neighbours, and to about 0.03 electron. In our tests such counts followed large changes of a gradient, but not always those of about 10%."]}, "run_times": {"this_property": ["r²SCAN+rVV10 single point with electric field gradients (12 atoms, 98 k-points): 6 s on 16 vCPUs (AMD EPYC).", "r²SCAN+rVV10 single point (12 atoms, 98 k-points): 10 s on 16 vCPUs (Intel Xeon).", "Together these used 4.3 vCPU-minutes."]}}